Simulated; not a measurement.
{"formula": "CaMg5Ag6", "space_group": "Immm", "property": "orbital make-up of the electronic states", "method": {"name": "r²SCAN, with Löwdin's projections of the states", "program": "our DFT code", "known_error": "In our tests on 61 crystals, our DFT code and VASP agreed within 0.05 eV on a centre and 1 point on a share nine times in ten, but another choice of orbitals often changes a share by 10 to 60% of itself, and typically moves a centre by 0.1 eV, or by 0.3 for an early metal's d and 0.7 for a metal's p."}, "notes": ["Our DFT code projects the states on free atoms' orbitals, made orthogonal by Löwdin's method, and our own script averages over energy, so counts and shares are approximate.", "A shell's centre is the mean energy of the middle 80% of its filled states, over all its element's atoms, and its marks are the means around their 10% and 90% points. Its count includes its share of the bonds, so a formally empty shell has one too.", "Energies are from the Fermi level, and states are counted down to −12 eV. A shell may have gaps between its marks, so its centre is a mean and needn't be a level. Weight in a distant band can pull a mark far out, and the centre too.", "Densities of states are of both spins, and are converged to about 5%, except beside narrow peaks and in dips. Those at the Fermi level are averaged over about 0.1 eV, so beside a steep edge they take in its tail.", "The empty d shell of Ca is projected on for the shares, and not for the counts.", "The d shell of Ca is wide enough to take in part of the neighbours' states, so its weight at the Fermi level can be too high."], "caution": "Some of these results are doubtful; see the notes after them.", "structure": {"cell": {"a": 4.774, "b": 6.792, "c": 14.232}, "sites": [["Ca", "2a", 0, 0, 0], ["Mg", "2d", 0.5, 0, 0.5], ["Mg", "4i", 0, 0, 0.3319], ["Mg", "4j", 0.5, 0, 0.1629], ["Ag", "4h", 0, 0.2273, 0.5], ["Ag", "8l", 0, 0.2621, 0.1741]], "relaxed_in": "r²SCAN", "starting_structure": "a calculated one from the Alexandria database"}, "values": {"filled_shells": {"Ag 4d": {"electrons_per_atom": 9.9, "centre_eV": -5.3, "lower_mark_eV": -5.9, "upper_mark_eV": -4.7}}, "states_at_the_fermi_level_per_eV_per_atom": 0.29, "mean_states_per_eV_per_atom_in_ranges_from_the_fermi_level": {"−1.5 to 0 eV": 0.31, "−0.3 to 0 eV": 0.3, "0 to 0.3 eV": 0.3, "0 to 1.5 eV": 0.32}, "shares_at_the_fermi_level_percent": {"Ca 3d": 13, "Ag 4d": 4, "the rest": 83}, "states_at_the_fermi_level_per_eV_per_atom_of_its_element": {"Ca 3d": 0.47, "Ag 4d": 0.025}}, "ground_state": {"method": "r²SCAN", "program": "our DFT code", "energy_above_hull_meV_per_atom": 35, "magnetic_order": "none"}, "notes_on_the_results": {"notes": ["Within 1.5 eV of the Fermi level the density of states, per eV and atom and averaged over about 0.1 eV, is highest (0.37) at −0.65 eV. Within 1.5 eV of the Fermi level it is lowest (0.27) at −1.45 eV.", "The rest of the states lies in shells that aren't named, such as most elements' outer s, or in no orbital, as between the atoms. At the Fermi level it is so large that the named shells are a poor description. Most metals' empty p shells aren't projected on, so their neighbours' counts and shares take in part of that weight."]}, "run_times": {"this_property": ["Our DFT code, r²SCAN single point with density of states, 2 runs (12 atoms, 8×8×8 k-mesh, 15×15×15 k-mesh for the density of states): 55 to 64 s each on 16 vCPUs (AMD EPYC).", "Of these, the runs added for the analysis of the shells (methods run: r²SCAN) used 17 vCPU-minutes.", "Of these, the runs added for the analysis of the Fermi level (methods run: r²SCAN) used 15 vCPU-minutes.", "A calculation may also rest on runs that weren't added for it."]}}